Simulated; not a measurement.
{"title": "Co-reactant's ligand exchange, on α-cristobalite SiO₂(101) with 4.9 single silanols per nm²: first Sn(iPr)(NMe₂)₃ binds at O–H and loses NMe₂ as HNMe₂; and in this step NH₃ replaces the grafted group's NMe₂ with NH₂, releasing HNMe₂", "sort": "co-reactant's ligand exchange", "process": "Steps of this sort occur in a co-reactant's half-cycle of atomic layer deposition. These molecules and this surface are one of many combinations that were calculated for comparison, and need not be a working process.", "equation": "O–Sn(iPr)(NMe₂)₂* + NH₃ → O–Sn(iPr)(NH₂)(NMe₂)* + HNMe₂", "notation": "A star marks what is bound to the surface. The atoms before a grafted atom count the surface's hydrogens that its ligands have taken, and it may be bonded to more. iPr is isopropyl and NMe₂ is dimethylamido.", "surface": "α-cristobalite SiO₂(101) with 4.9 single silanols per nm², carrying the product of O–H* + Sn(iPr)(NMe₂)₃ → O–Sn(iPr)(NMe₂)₂* + HNMe₂. Its Sn atom is bonded to one O of the face's own", "molecules": ["Sn(iPr)(NMe₂)₃, tris(dimethylamido)(isopropyl)tin", "NH₃, ammonia", "HNMe₂, dimethylamine"], "series": [{"series": "on α-cristobalite SiO₂(101) with 4.9 single silanols per nm²: first a precursor of Sn binds at O–H and loses NMe₂ as HNMe₂; and in this step NH₃ replaces the grafted group's NMe₂ with NH₂, releasing HNMe₂", "what_changes": "the rest of the precursor", "here": "Sn(iPr)(NMe₂)₃"}, {"series": "on α-cristobalite SiO₂(101) with 4.9 single silanols per nm²: first Sn(iPr)(NMe₂)₃ binds at O–H and loses NMe₂ as HNMe₂; and in this step HY replaces the grafted group's NMe₂ with Y, releasing HNMe₂", "what_changes": "the molecule HY", "here": "NH₃"}], "method": {"slab": "The slab was cut from the bulk crystal, with two sheets of tetrahedra. Its lowest layers are held at the bulk's places, and their cut bonds are capped with H. Its top was annealed with the learned potential PET-MAD-S 1.6, and r²SCAN+rVV10 then chose among several forms. The cell has r²SCAN+rVV10's own lattice constants. For this record DFT relaxed all but the 40 held atoms of the slab's 140 (SnSi₃₂C₇H₃₄N₂O₆₄), in a periodic cell of 12.86 by 12.86 Å at 99° (1.63 nm²) that is 27.5 Å high. Any DFT that went into making the slab beforehand, as for its lattice constants, was done in our DFT code, another plane-wave PAW code.", "dft": "Plane-wave PAW DFT in VASP 6.6.1, with a cutoff of 500 eV, the Γ point alone, Gaussian smearing of 0.01 eV and a dipole correction. Each gas is one molecule in a box, at the same cutoff. The PAW datasets are VASP's C_GW_new, H_GW, N_GW_new, O_GW_new, Si and Sn_d, whose projectors are applied in real space on slabs. Structures were converged on r²SCAN+rVV10's own forces, to 0.03 eV/Å unless a doubt says otherwise, by our optimiser, in which a learned potential only chooses the next point. Each energy is then a single point from a fresh start, with its total moment held at a whole number. Where a closed shell on a slab had orbitals that polarise easily, or a narrow gap, a start with opposed moments was tried too, and a triplet if that won, if the gap was narrow or, in r²SCAN+rVV10, if one atom had filled and empty levels close together. A molecule with a small gap was tried at other total moments. Other methods began from r²SCAN+rVV10's moments, and on a slab kept an open shell's total. The lowest state is given, and that search can miss a lower one. The values in HSE06-D3(BJ), rev-vdW-DF2 and RPBE are such single points on r²SCAN+rVV10's structures, and not those methods' own minima or saddles. RPBE has no dispersion term, so can put a state that dispersion binds, as it does a large adsorbed molecule, far too high. Short launches in RPBE start each run, seed its spins, and print the charges of r²SCAN+rVV10's orbitals, which they then hold still. Their energies and forces, of which VASP can warn, aren't used.", "search": "Paths were searched with the potential PET-MAD (PET-MAD-S 1.6, learned from r²SCAN without spin), with D3(BJ) added. From 6 choices of reacting atoms it relaxed 261 poses with the bonds half made, tried to climb from 34 of them to saddles, and drove the bonds from 20 other starts, and found 39 paths, repeats included. The choices were of these sorts: at the grafted Sn, with the molecule's hydrogen going straight to the NMe₂; at the grafted Sn, with the molecule's proton passed on by an OH bonded to one Si. A second learned potential made 158 further searches for saddles and relaxed 200 poses of the adsorbed gas. 6 of the lowest paths were then tried in DFT. The record gives one that runs downhill from the gas if there is one, and otherwise the lowest, preferring those without side reactions. Each saddle has a negative curvature in DFT, and was followed down on both sides. A lower path, or another reaction altogether, may exist. Any barrier between the gas and the path's start wasn't searched for in DFT.", "clusters": "A value “on a cluster” is the slab's in HSE06-D3(BJ), plus the named method's less HSE06-D3(BJ)'s on C3H19N3O2SiSn, which is cut from each structure around the reacting atoms, with H on its 8 cut bonds. A gas is its own cluster. Those runs are PySCF's, all-electron and scalar-relativistic (X2C), with density fitting and no counterpoise correction. The functionals are in x2c-TZVPPall with added diffuse functions, and the VV10 and rVV10 terms are evaluated on densities that were converged without them. CCSD(T) is on restricted Hartree–Fock orbitals in x2c-TZVPPall, with a frozen core, and without the empty natural orbitals that MP2 and HSE06 hardly fill. MP2 adds those orbitals and the step to x2c-QZVPPall with diffuse functions, without extrapolating. Whatever the cluster leaves out, such as most of a molecule's binding by dispersion, stays the hybrid's. As a test of the cut, the change from r²SCAN+rVV10 to HSE06-D3(BJ) in the reaction energy differs by 0.01 eV between cluster and slab, or 5% of that value. In six other cases, ωB97M-V's values on a cluster lay a mean 0.07 eV (6%) from its values on the whole slab in our DFT code, mostly binding more, and 0.19 eV (25%) for one adsorption.", "zero_point_terms": "They are harmonic, from the vibrations of 14 atoms at and around the reacting bonds, with all the others held. Each is for r²SCAN+rVV10's own states, and needn't suit a method whose value is between others. None is given for a value whose free molecule isn't wholly among those atoms. DFT's are from central differences of 0.03 Å, which soften the turning of an X–H, so that a free H₂'s or HF's reads up to about 200i cm⁻¹. "}, "known_errors": ["This sort of step missed our check against measurements. Against 4 measured apparent activation energies, of silanes with silica's OH and of water with Al–CH₃, with zero-point terms added, r²SCAN+rVV10 was off by 0.27 eV on average (31% of their mean size), and too low in 2. On the same structures the error was 0.26 eV (30%) in HSE06-D3(BJ), 0.28 eV (33%) in rev-vdW-DF2, 0.48 eV (56%) in RPBE. Of 5 differences over 0.3 eV between those cases, r²SCAN+rVV10 had the right sign in 3, and was off by 0.45 eV (55%) on average. One reference was measured in supercritical CO₂, and one is our slope through two measured rates. No barrier of a metal precursor, or on a nitride, was checked. As a rough test of energies, one molecule's ligand exchanges in r²SCAN+rVV10 released this share of a whole cycle's measured heat, which includes the film's condensation: 72% for Al₂O₃. These checks, and any counts of repeated searches, are from calculations in our DFT code, another code. On our DFT code's structures for 81 cases, VASP's barriers and energies differed from that code's by a mean 0.016 eV in r²SCAN+rVV10 (1.4% of their mean size), by 0.009 eV or less in HSE06-D3(BJ) and RPBE (under 1%), and by 0.031 eV in rev-vdW-DF2 (3%). In the 38 quickest of 64 cases that were repeated whole, r²SCAN+rVV10's values differed by a median 0.013 eV (1%). But three of those searches ended with another path or site, and had values up to fourfold, or 1.5 eV, apart.", "In 97 random steps of this kind, searched with one potential, a second search with twice the tries found a path more than 0.1 eV lower, or one with no barrier, in 16, where barriers averaged 0.9 eV. Three slower ones hadn't ended, and neither search can find a mechanism that wasn't among its routes.", "In our DFT code, a finer k-mesh moved barriers and reaction energies by under 0.01 eV on average (under 1%), and by 0.17 eV at most.", "Energies are electronic ones, extrapolated to no smearing, with no zero-point, thermal or entropy terms and no spin–orbit coupling. They hold for this slab and coverage, and the slab's size wasn't varied for this case."], "doubts": ["Some of these results are doubtful; see the notes after them."], "reacting_bonds": {"site_and_mechanism": "at the grafted Sn, with the molecule's proton passed on by an OH bonded to one Si", "bonds_to_form": ["Sn112–N141", "H142–O104", "H108–N124"], "bonds_to_break": ["N141–H142", "O104–H108"], "bonds_free_to_break_or_stay": ["Sn112–N124"]}, "outcome": "One saddle was found on the path. The path's largest rise is from the adsorbed complex to the products apart.", "values": [{"quantity": "barrier, for a part of the step", "definition": "The energy of the saddle less that of the adsorbed complex. The path itself starts 0.58 eV above the latter, and no barrier between those two was calculated.", "eV": {"r²SCAN+rVV10": 0.48, "CCSD(T) on a cluster": 0.71, "HSE06-D3(BJ)": 0.61, "rev-vdW-DF2": 0.5, "RPBE": 0.57, "ωB97M-V on a cluster": 0.68}, "agreement": "The slab's 3 methods with dispersion span 0.13 eV, or 27% of r²SCAN+rVV10's value.", "zero_point_term_to_add_eV": {"r²SCAN+rVV10": -0.04}}, {"quantity": "saddle's energy from the gas, for a part of the step", "definition": "The energy of the saddle less that of the reactants apart. It's negative where the saddle lies below the gas's level.", "eV": {"r²SCAN+rVV10": -0.19, "CCSD(T) on a cluster": 0.04, "HSE06-D3(BJ)": -0.06, "rev-vdW-DF2": -0.13, "RPBE": 0.25, "ωB97M-V on a cluster": 0.02}, "agreement": "The slab's 3 methods with dispersion agree on the sign, and span 0.13 eV, or 68% of r²SCAN+rVV10's value. RPBE, without dispersion, has the opposite sign to r²SCAN+rVV10. CCSD(T) on a cluster has the opposite sign to r²SCAN+rVV10.", "zero_point_term_to_add_eV": {"r²SCAN+rVV10": 0.06}}, {"quantity": "reverse barrier, for a part of the step", "definition": "The energy of the saddle less that of the path's end.", "eV": {"r²SCAN+rVV10": 0.12, "CCSD(T) on a cluster": 0.33, "HSE06-D3(BJ)": 0.27, "rev-vdW-DF2": 0.12, "RPBE": 0.5, "ωB97M-V on a cluster": 0.34}, "agreement": "The slab's 3 methods with dispersion span 0.15 eV, or 125% of r²SCAN+rVV10's value.", "zero_point_term_to_add_eV": {"r²SCAN+rVV10": -0.07}}, {"quantity": "largest rise", "definition": "Each method's own largest rise from one state to a later one, between the reactants and the products, among the states that it calculated. In r²SCAN+rVV10 it's from the adsorbed complex to the products apart.", "eV": {"r²SCAN+rVV10": 0.88, "CCSD(T) on a cluster": 0.88, "HSE06-D3(BJ)": 0.83, "rev-vdW-DF2": 0.87, "RPBE": 0.57, "ωB97M-V on a cluster": 0.85}, "agreement": "The slab's 3 methods with dispersion span 0.05 eV, or 6% of r²SCAN+rVV10's value."}, {"quantity": "adsorption energy", "definition": "The energy of the adsorbed complex less that of the reactants apart. It's negative where the gas binds, before it reacts. Only places near the reacting sites were searched.", "eV": {"r²SCAN+rVV10": -0.67, "CCSD(T) on a cluster": -0.67, "HSE06-D3(BJ)": -0.67, "rev-vdW-DF2": -0.63, "RPBE": -0.31, "ωB97M-V on a cluster": -0.67}, "agreement": "The slab's 3 methods with dispersion agree on the sign, and span 0.04 eV, or 6% of r²SCAN+rVV10's value. RPBE, without dispersion, has the same sign as r²SCAN+rVV10.", "zero_point_term_to_add_eV": {"r²SCAN+rVV10": 0.1}}, {"quantity": "reaction energy", "definition": "The energy of the products apart less that of the reactants apart. It's negative where the step releases energy. The surface after was relaxed from this path's end, and may not be in its lowest form.", "eV": {"r²SCAN+rVV10": 0.21, "CCSD(T) on a cluster": 0.21, "HSE06-D3(BJ)": 0.16, "rev-vdW-DF2": 0.24, "RPBE": -0.3, "ωB97M-V on a cluster": 0.18}, "agreement": "The slab's 3 methods with dispersion agree on the sign, and span 0.08 eV, or 38% of r²SCAN+rVV10's value. RPBE, without dispersion, has the opposite sign to r²SCAN+rVV10."}, {"quantity": "reaction energy to the lowest product found", "definition": "The same equation's energy, to the lowest product of a separate search over sites and conformers, which a learned potential proposed and DFT relaxed. No path to that product was calculated. This case's series take this value. Its route or site, before it relaxed: at the grafted Sn, with the molecule's hydrogen going straight to the NMe₂. In it Sn112 is bonded to O98, N141, N124 and C114; N141 is bonded to H143, H144 and Sn112.", "eV": {"r²SCAN+rVV10": -0.08, "HSE06-D3(BJ)": -0.11, "rev-vdW-DF2": -0.06, "RPBE": -0.45}, "agreement": "The slab's 3 methods with dispersion agree on the sign, and span 0.05 eV. RPBE, without dispersion, has the same sign as r²SCAN+rVV10."}, {"quantity": "reaction energy before anything leaves", "definition": "The energy of the path's end less that of the reactants apart.", "eV": {"r²SCAN+rVV10": -0.31, "CCSD(T) on a cluster": -0.28, "HSE06-D3(BJ)": -0.33, "rev-vdW-DF2": -0.25, "RPBE": -0.25, "ωB97M-V on a cluster": -0.32}, "agreement": "The slab's 3 methods with dispersion agree on the sign, and span 0.08 eV, or 26% of r²SCAN+rVV10's value. RPBE, without dispersion, has the same sign as r²SCAN+rVV10.", "zero_point_term_to_add_eV": {"r²SCAN+rVV10": 0.13}}, {"quantity": "desorption energy of what leaves", "definition": "The energy of the products apart less that of the path's end. It includes the surface's relaxation afterwards, and no barrier to it was searched for.", "eV": {"r²SCAN+rVV10": 0.52, "CCSD(T) on a cluster": 0.5, "HSE06-D3(BJ)": 0.49, "rev-vdW-DF2": 0.49, "RPBE": -0.05, "ωB97M-V on a cluster": 0.5}, "agreement": "The slab's 3 methods with dispersion agree on the sign, and span 0.03 eV, or 6% of r²SCAN+rVV10's value. RPBE, without dispersion, has the opposite sign to r²SCAN+rVV10."}], "notes": ["Where two minima follow each other on the path, the saddle between them wasn't located. They can differ in conformation or in bonding.", "No rate is given, since the barrier or the vibrations that were calculated don't support one.", "HSE06-D3(BJ)'s exact exchange is on VASP's coarser grid (PRECFOCK = Fast). "], "states": {"about": "All of these are r²SCAN+rVV10's, unless a key names another method. An atom's number is its place in the cell, and a bonded neighbour is any atom within about 1.3 times the sum of the covalent radii, which at a saddle can be a mere contact. Energies count from the surface before the step, with any arriving gas far away. An imaginary wavenumber is from DFT's curvature along a direction that the optimiser's model gave, so its size is roughly a lower limit. Stiff vibrations are the harmonic ones above 1300 cm⁻¹, of the atoms around the reacting bonds alone. A slab's gap and edges are those of the whole thin slab at its k-points, surface states and underside included, so they aren't the material's own. Where a molecule has no bound empty level, its LUMO is a state of its box. The dipole is the whole cell's, and is positive where its positive end is on top. Bader's charges are from VASP's smooth valence density, in basins that critic2 found, and in tests lay up to 0.23 e from those of our DFT code (about 6% of Si's, and 10% of H's). ", "in_order": [{"state": "the surface before the step", "is": "a minimum", "lengths_Å": {"H108–N124": 3.7, "O104–H108": 0.99, "Sn112–N124": 2.07}, "stiff_vibrations_per_cm": [3189], "bonded_neighbours_Å": {"O104": "H108 0.99, Si81 1.61", "H108": "O104 0.99", "Sn112": "O98 1.97, N133 2.06, N124 2.07, C114 2.18", "N124": "C125 1.46, C123 1.47, Sn112 2.07"}, "bader_charges_e": {"O104": -1.54, "H108": 0.71, "Sn112": 1.94, "N124": -1.26}, "gap_eV": {"r²SCAN+rVV10": 4.07, "HSE06-D3(BJ)": 5.02}, "band_edges_from_the_vacuum_eV": {"r²SCAN+rVV10": {"highest_filled": -5.44, "lowest_empty": -1.37}, "HSE06-D3(BJ)": {"highest_filled": -6.1, "lowest_empty": -1.08}}, "dipole_e_Å": 0.89}, {"state": "the arriving gas", "is": "a molecule of NH₃", "lengths_Å": {"N141–H142": 1.01}, "stiff_vibrations_per_cm": [1663, 1665, 3449, 3570, 3574], "bonded_neighbours_Å": {"N141": "H143 1.01, H142 1.01, H144 1.01", "H142": "N141 1.01"}, "bader_charges_e": {"N141": -1.23, "H142": 0.41}, "homo_lumo_gap_eV": {"r²SCAN+rVV10": 6.21, "HSE06-D3(BJ)": 6.75}}, {"state": "the adsorbed complex", "is": "a minimum off the path, the lowest that was found with the gas whole, which may lie at another site", "energy_eV": -0.67, "lengths_Å": {"N141–H142": 1.02, "N141–H102": 1.84, "H143–O100": 2.03}, "stiff_vibrations_per_cm": [1652, 1682, 3205, 3351, 3484, 3549], "bonded_neighbours_Å": {"O100": "H103 0.98, Si76 1.64", "H102": "O99 0.99", "N141": "H144 1.02, H142 1.02, H143 1.02", "H142": "N141 1.02", "H143": "N141 1.02"}, "bader_charges_e": {"O100": -1.51, "H102": 0.66, "N141": -1.32, "H142": 0.46, "H143": 0.48, "sum over the atoms from the gas": 0.06}, "gap_eV": {"r²SCAN+rVV10": 4.06, "HSE06-D3(BJ)": 4.99}, "dipole_e_Å": 1.1}, {"state": "the path's start", "is": "a minimum", "energy_eV": -0.09, "lengths_Å": {"Sn112–N141": 2.31, "H142–O104": 1.97, "H108–N124": 1.49, "N141–H142": 1.02, "O104–H108": 1.07, "Sn112–N124": 2.17}}, {"state": "intermediate 1", "is": "a minimum", "energy_eV": -0.24, "lengths_Å": {"Sn112–N141": 2.21, "H142–O104": 1.56, "H108–N124": 1.07, "N141–H142": 1.07, "O104–H108": 1.59, "Sn112–N124": 2.38}}, {"state": "the saddle", "is": "a saddle", "energy_eV": -0.19, "lengths_Å": {"Sn112–N141": 2.13, "H142–O104": 1.23, "H108–N124": 1.04, "N141–H142": 1.25, "O104–H108": 1.79, "Sn112–N124": 2.57}, "angles_deg": {"H142–N141–Sn112": 112, "N124–Sn112–N141": 73, "N141–H142–O104": 171, "H108–O104–H142": 75, "O104–H108–N124": 164, "Sn112–N124–H108": 96}, "imaginary_wavenumber_per_cm": 343, "stiff_vibrations_per_cm": [1422, 1525, 1563, 1620, 3136, 3462, 3541], "bonded_neighbours_Å": {"O104": "H142 1.23, Si81 1.58", "H108": "N124 1.04", "Sn112": "O98 2.02, N133 2.06, N141 2.13, N124 2.57, C114 2.19", "N124": "H108 1.04, C125 1.47, C123 1.47, Sn112 2.57", "N141": "H143 1.01, H144 1.02, H142 1.25, Sn112 2.13", "H142": "O104 1.23, N141 1.25"}, "bader_charges_e": {"O104": -1.51, "H108": 0.51, "Sn112": 1.99, "N124": -1.21, "N141": -1.34, "H142": 0.61}, "gap_eV": {"r²SCAN+rVV10": 2.94, "HSE06-D3(BJ)": 3.83}, "dipole_e_Å": 0.89}, {"state": "the path's end", "is": "a minimum", "energy_eV": -0.31, "lengths_Å": {"Sn112–N141": 2.05, "H142–O104": 1.01, "H108–N124": 1.02, "N141–H142": 1.64, "O104–H108": 2.06, "Sn112–N124": 3.52}, "stiff_vibrations_per_cm": [1507, 1546, 2757, 3429, 3440, 3550], "bonded_neighbours_Å": {"O104": "H142 1.01, Si81 1.60", "H108": "N124 1.02", "Sn112": "O98 2.02, N133 2.03, N141 2.05, C114 2.16", "N124": "H108 1.02, C125 1.46, C123 1.46", "N141": "H143 1.01, H144 1.02, Sn112 2.05", "H142": "O104 1.01"}, "bader_charges_e": {"O104": -1.53, "H108": 0.45, "Sn112": 1.97, "N124": -1.17, "N141": -1.38, "H142": 0.69}, "gap_eV": {"r²SCAN+rVV10": 3.52, "HSE06-D3(BJ)": 4.38}, "dipole_e_Å": 0.59}, {"state": "the surface after the step", "is": "a minimum", "lengths_Å": {"Sn112–N141": 2.04, "H142–O104": 1.0, "N141–H142": 1.69}, "stiff_vibrations_per_cm": [1563, 2982, 3422, 3541], "bonded_neighbours_Å": {"O104": "H142 1.00, Si81 1.59", "Sn112": "O98 2.01, N133 2.02, N141 2.04, C114 2.16", "N141": "H143 1.02, H144 1.02, Sn112 2.04", "H142": "O104 1.00"}, "bader_charges_e": {"O104": -1.53, "Sn112": 1.97, "N141": -1.39, "H142": 0.69}, "gap_eV": {"r²SCAN+rVV10": 3.68, "HSE06-D3(BJ)": 4.53}, "band_edges_from_the_vacuum_eV": {"r²SCAN+rVV10": {"highest_filled": -4.95, "lowest_empty": -1.27}, "HSE06-D3(BJ)": {"highest_filled": -5.6, "lowest_empty": -1.07}}, "dipole_e_Å": 0.64}, {"state": "the leaving gas", "is": "a molecule of C₂H₇N", "lengths_Å": {"H108–N124": 1.01}, "stiff_vibrations_per_cm": [1474, 3487], "bonded_neighbours_Å": {"H108": "N124 1.01", "N124": "H108 1.01, C125 1.45, C123 1.45"}, "bader_charges_e": {"H108": 0.39, "N124": -1.14}, "homo_lumo_gap_eV": {"r²SCAN+rVV10": 5.13, "HSE06-D3(BJ)": 5.61}}]}, "structures": {"about": "Positions in Å of the reacting groups and the atoms that hold them, with the vacuum along +z. The slab is periodic in its plane, so two bonded atoms may be printed a cell apart. The minima and saddles are r²SCAN+rVV10's.", "the path's start": "Si81 5.03 12.32 12.83; O98 1.30 11.44 13.83; O104 4.87 11.59 14.24; H108 4.21 11.83 15.05; Sn112 1.52 10.93 15.78; C114 0.12 12.39 16.65; C123 3.25 13.43 16.46; N124 3.36 11.98 16.27; C125 4.15 11.41 17.37; H126 4.26 13.87 16.46; H127 2.77 13.70 17.41; H128 2.69 13.88 15.64; H129 4.23 10.33 17.28; H130 3.72 11.64 18.36; H131 5.17 11.82 17.34; N133 0.57 9.09 15.97; N141 3.15 9.45 15.08; H142 3.84 9.93 14.49; H143 3.69 8.90 15.74; H144 2.64 8.79 14.51", "the saddle": "Si81 5.04 12.30 12.86; O98 1.26 11.48 13.79; O104 4.89 11.66 14.29; H108 3.96 12.30 15.69; Sn112 1.50 10.80 15.68; C114 0.15 12.23 16.66; C123 3.09 13.82 16.71; N124 3.35 12.39 16.52; C125 4.09 11.84 17.66; H126 4.03 14.37 16.89; H127 2.44 13.98 17.58; H128 2.61 14.24 15.83; H129 4.35 10.80 17.48; H130 3.49 11.90 18.57; H131 5.03 12.39 17.83; N133 0.61 8.94 15.65; N141 3.36 9.91 15.14; H142 4.14 10.74 14.64; H143 3.87 9.42 15.87; H144 3.14 9.20 14.45", "the path's end": "Si81 5.07 12.31 12.82; O98 1.25 11.40 13.81; O104 5.05 11.72 14.31; H108 4.34 12.85 15.88; Sn112 1.49 10.65 15.68; C114 0.60 12.28 16.80; C123 3.47 14.41 16.86; N124 3.86 13.01 16.76; C125 4.77 12.64 17.84; H126 4.33 15.09 16.95; H127 2.83 14.55 17.74; H128 2.90 14.70 15.97; H129 5.16 11.63 17.68; H130 4.25 12.66 18.80; H131 5.64 13.32 17.93; N133 0.50 8.89 15.55; N141 3.45 10.08 15.61; H142 4.38 11.05 14.68; H143 3.91 10.14 16.51; H144 3.58 9.13 15.25"}, "notes_on_the_results": {"doubts": ["O104–H108 parted between the path's start and intermediate 1, where no saddle was located, so the saddles given are those of other parts of the step.", "The path's start lies 0.58 eV above the adsorbed complex. No path up to it was converged, so a higher saddle may lie there. Or a much easier way may start from that complex.", "Another proposed path, which might be lower, came to nothing in DFT. It reacted in another way first."]}, "run_times": ["search for the lowest product with the learned potential PET-MAD and D3(BJ), 2 runs (144 to 150 atoms): 592 to 645 s each on 16 vCPUs (Intel Xeon).", "first guesses at the step's saddles with the learned potential PET-MAD and D3(BJ), 2 runs (144 to 150 atoms): 681 to 744 s each on 16 vCPUs (AMD EPYC).", "relaxations with a learned potential, and not DFT, 3 runs (134 to 144 atoms): 32 to 58 s each on one shared H100.", "checks of the proposed structures with the learned potential PET-MAD and D3(BJ), 3 runs (144 to 150 atoms): 75 to 2,339 s each on 8 vCPUs (AMD EPYC).", "search for the step's paths with the learned potential PET-MAD and D3(BJ) (144 atoms): 8,859 s on 16 vCPUs (AMD EPYC).", "searches for saddles and their ends with a learned potential, and not DFT, 3 runs (144 atoms): 15 to 426 s each on one shared H100.", "single points of a molecule or a capped cluster in HSE06-D3(BJ), ωB97M-V, r²SCAN+rVV10, in a triple-zeta basis, in PySCF, 4 runs (4 to 25 atoms): 7 to 332 s each on 8 vCPUs (AMD EPYC, Intel Xeon).", "CCSD(T) of a molecule or a capped cluster in a triple-zeta basis, with MP2 in a quadruple-zeta one, in PySCF, 2 runs (19 to 25 atoms): 561 to 2,376 s each on 16 vCPUs (AMD EPYC).", "CCSD(T) of a molecule or a capped cluster in a triple-zeta basis, with MP2 in a quadruple-zeta one, in PySCF, 2 runs (4 to 10 atoms): 7 to 26 s each on 8 vCPUs (AMD EPYC, Intel Xeon).", "single points of a molecule or a capped cluster in HSE06-D3(BJ), ωB97M-V, r²SCAN+rVV10, in a triple-zeta basis, in PySCF, 3 runs (29 atoms): 187 to 466 s each on 16 vCPUs (AMD EPYC, Intel Xeon).", "CCSD(T) of a molecule or a capped cluster in a triple-zeta basis, with MP2 in a quadruple-zeta one, in PySCF, in which at least one calculation stopped for want of memory, 3 runs (29 atoms): 86 to 105 s each on 16 vCPUs (AMD EPYC, Intel Xeon).", "CCSD(T) of a molecule or a capped cluster in a triple-zeta basis, with MP2 in a quadruple-zeta one, in PySCF, 3 runs (29 atoms): 1,727 to 2,057 s each on 32 vCPUs (Intel Xeon)."]}